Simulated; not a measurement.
{"formula": "BiPO4", "space_group": "P2_1/c", "property": "refractive index and optical absorption", "method": {"name": "r²SCAN with spin–orbit coupling, by independent particles, with the shift that would give HSE06's gap without the coupling, and without excitons, local fields or phonons", "program": "dft", "known_error": "In our tests it missed 15 measured gaps of compounds of Tl, Pb or Bi by 0.4 eV on average, mostly too low, and eight refractive indices were 4% too high."}, "notes": ["Each transition is smeared by 0.1 eV, which limits how well an onset is placed.", "The remaining notes are on the crystal's structure and ground state.", "With spin–orbit coupling a gap in r²SCAN is usually too narrow, so it needn't be nearer the real one than the gap without."], "values": {"refractive_index_at_long_wavelengths": 2.05, "electronic_permittivity": 4.19, "refractive_index_at_589_nm": 2.1, "refractive_index_at_589_nm_by_polarisation": {"nearly perpendicular to the ab plane": 2.08, "along b": 2.09, "at 5° from a": 2.13}, "birefringence_at_long_wavelengths": 0.044, "birefringence_at_589_nm": 0.046, "abbe_number": 28, "onset_of_direct_absorption_at_1_per_μm_eV": 4.71, "onset_above_band_gap_eV": 0.09, "onset_of_direct_absorption_at_10_per_μm_eV": 4.94, "direct_absorption_at_589_nm_per_μm": 0, "efficiency_of_an_ideal_solar_cell_0.5_μm_thick_by_direct_absorption_percent": 0.0}, "structure": {"cell": {"a": 6.486, "b": 6.966, "c": 8.172, "beta": 126.43}, "sites": [["Bi", "4e", 0.1979, 0.1429, 0.2858], ["P", "4e", 0.315, 0.6623, 0.2018], ["O", "4e", 0.1418, 0.6577, 0.6233], ["O", "4e", 0.1814, 0.5067, 0.2393], ["O", "4e", 0.3542, 0.6014, 0.0376], ["O", "4e", 0.4072, 0.2042, 0.1155]], "relaxed_in": "r²SCAN", "starting_structure": "a calculated one from the Materials Project"}, "measured": ["The measured optical gap is 3.8 eV, from a Tauc plot for an indirect gap, at an unstated temperature, by diffuse reflectance, on a powder, taken here to be of the form with space group P2_1/c (Pan et al., Catalysis Science & Technology, 2011).", "A measured optical gap includes the effect of vibrations, which usually narrow it, by as much as 1 eV in the widest gaps. The exciton's binding lowers it too, and only some calculations include that. It can lie above a calculated one where the gap is indirect or forbidden, or where it is read from a Tauc plot, which depends on the kind of transition that is assumed."], "ground_state": {"method": "r²SCAN", "program": "dft", "energy_above_hull_meV_per_atom": 0, "magnetic_order": "none"}, "notes_on_the_results": {"notes": ["Every transition is moved up by 0.89 eV, which without the coupling would make the least direct gap 5.42 eV, as in HSE06. The coupling narrows r²SCAN's least direct gap by 0.71 eV, to 3.82 eV, which the shift makes 4.71 eV. It narrows r²SCAN's band gap by 0.71 eV, and the same change turns the 5.33 eV in HSE06 into 4.62 eV.", "The polarisations' onsets lie close together: their spread, from where one reaches 1 per μm to where all do, is 0.03 eV.", "Up to 12 eV, the mean ε₂, smoothed, has peaks of 5.3 at 5.5 eV and 5.3 at 8.5 eV.", "Without the coupling, by the same functional and shift, absorption would reach 1 per μm at 5.46 eV, which is 0.13 eV above its band gap of 5.33 eV; the spread between polarisations would be 0.33 eV; the index at 589 nm would be 2.03; the Abbe number would be 37.2; a film's efficiency would be 0.0%.", "The remaining notes are on the crystal's structure and ground state.", "Without spin–orbit coupling, a wide gap in r²SCAN of an oxide of Bi is typically within about 10% of the measured edge of absorption."]}, "run_times": {"this_property": ["r²SCAN single point (24 atoms, 36 k-points): 11 s on 4 vCPUs (AMD EPYC).", "HSE06 single point with band energies (24 atoms, 3×3×3 k-mesh, bands at 10 k-points): 40 s on 16 vCPUs (Intel Xeon).", "r²SCAN+SOC single point with band energies (24 atoms, 36 k-points, with a search for the band edges over many further k-points): 23 s on 16 vCPUs (AMD EPYC).", "r²SCAN+SOC single point with independent-particle optics (24 atoms, 126 k-points, 1,008-point k-mesh for the optics, 134 empty bands): 33 min on 32 vCPUs (AMD EPYC).", "r²SCAN single point with independent-particle optics (24 atoms, 126 k-points, 1,008-point k-mesh for the optics, 67 empty bands): 3.5 min on 16 vCPUs (AMD EPYC).", "r²SCAN single point with independent-particle optics (24 atoms, 60 k-points, 67 empty bands): 12 min on 4 vCPUs (AMD EPYC).", "Together these used 19 vCPU-hours."]}}